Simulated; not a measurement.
{"formula": "Ta5Mo4Fe", "space_group": "P4/mmm", "property": "Bader charges", "method": {"name": "r²SCAN, with Bader's analysis of the density", "program": "our DFT code", "known_error": "In our tests on over 100 crystals, our DFT code's and VASP's mean charges of an element differed by 0.01 e in the median, and by about 0.3 e at most, in perchlorates, where our DFT code's match a calculation with all the electrons."}, "notes": ["Sites are numbered by element in the order of the structure's list, and are given only where an element's atoms differ by 0.05 e or more.", "A Bader charge is not an oxidation state: in a salt it's usually smaller, and in an alloy it also counts how the atoms share the space.", "Our own script averages the atoms' charges, and gives any maximum of the density on a bond between two like atoms of a non-metal or metalloid to those atoms.", "Electrons between the atoms, as in an electride, count as an atom's unless the density has a maximum there.", "The values leave out spin–orbit coupling.", "The remaining notes are on the crystal's structure and ground state.", "r²SCAN puts the magnetic metals Cr, Fe and Co too low in energy beside many of their compounds, so one that has been made can seem unstable, most of all where that element is among its competing phases.", "r²SCAN can give a metal moments that are too large, or that the real one lacks, and can choose the wrong order."], "caution": "The crystal's structure or ground state is in some doubt; see the notes after the results.", "values": {"mean_charges_e": {"Ta": 0.61, "Mo": -0.58, "Fe": -0.76}, "charges_of_unlike_sites_e": {"Ta1": 0.57, "Ta2": 0.58, "Ta3": 0.67}, "mean_basin_volumes_Å3": {"Ta": 15.4, "Mo": 17.6, "Fe": 14.9}}, "structure": {"cell": {"a": 3.199, "c": 15.869}, "sites": [["Ta", "1a", 0, 0, 0], ["Ta", "2g", 0, 0, 0.2039], ["Ta", "2g", 0, 0, 0.4051], ["Mo", "2h", 0.5, 0.5, 0.1016], ["Mo", "2h", 0.5, 0.5, 0.3057], ["Fe", "1d", 0.5, 0.5, 0.5]], "relaxed_in": "r²SCAN", "starting_structure": "a calculated one from the Alexandria database"}, "ground_state": {"method": "r²SCAN", "program": "our DFT code", "energy_above_hull_meV_per_atom": 19, "magnetic_order": "antiferromagnetic", "kind_of_order_is_decided_in_this_method": false}, "notes_on_the_results": {"notes": ["The remaining notes are on the crystal's structure and ground state.", "The magnetic order is undecided, since the lowest states are too close to rank with confidence."]}, "run_times": {"this_property": ["Our DFT code, r²SCAN single point with Bader charges (20 atoms, 256 k-points, spin-polarised): 60 s on 16 vCPUs (AMD EPYC)."]}}